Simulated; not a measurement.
{"material": "P6/mmm TaB₂(10-11) on Pnma HfSi(110)", "family": "joints between two conductors", "design": {"substrate": "HfSi", "film": "TaB2", "fit": 1}, "method": "One abrupt interface between two stoichiometric slabs in vacuum, at 0 K, with the film strained to the substrate. Indices are on the axes of each space group's standard setting. Each crystal was relaxed beforehand in r²SCAN+rVV10 in VASP. The learned potential PET-MAD ranked its faces and endings, and with D3 chose the arrangement, and but for magnetic metals and some other magnets set the film's thinning and inner displacements and each slab's far face, which DFT holds as they are. r²SCAN+rVV10 in our DFT code (PAW, 480 eV, dipole correction) relaxed up to 6 Å on each side of the interface, and the same atoms of each slab alone, for up to three pairs of endings. The values are those of the pair with the highest work of separation less the cost of its two cuts, which is the potential's less what the bare slabs gain in DFT.", "check_against_measurements": {"summary": "The works were compared with published values for 30 pairs. The 6 pairs of solid elements, whose values rest on estimated surface energies, were 0.27 J/m² off (root mean square), but the 24 of a metal on a carbide, nitride or boride, mostly measured as liquid drops and then raised by 28% (the median by which the solid metals' calculated surface energies exceed their liquids' measured surface tensions), were 1.3 J/m² too high on average, and their differences hardly beat predicting none (1.15 against 1.26 J/m²). The work functions of 41 faces, nearly all of elements, were 0.31 eV off, and 0.11 eV too low on average. Works between other compounds, and the distance, are unchecked. About a fifth of the library was added after this comparison: most of its magnets, ordered alloys and semimetals, every crystal of over 24 atoms, and those with Pr, Nd or a noble gas.", "properties": {"work of separation": {"bar": "missed, with an error in a change of 1.18 J/m², against a bar of 0.45 and 1.44 for predicting no change", "least_change_taken_as_resolved": "1.45 J/m²"}, "contact potential": {"bar": "missed, with an error in a change of 0.41 eV, against a bar of 0.30 and 0.82 for predicting no change", "least_change_taken_as_resolved": "0.45 eV"}}}, "warnings": ["Nothing tests how far the two crystals would react in time, or whether this interface could be grown. Other faces, endings or oxygen contents can give very different values."], "substrate": {"formula": "HfSi", "space_group": "Pnma", "lattice_lengths_A": [6.853, 3.761, 5.218], "face": "(110)", "cells_in_the_ending": 1, "outer_planes_before_relaxing": "Hf, Si₂ at 0.6 Å, Hf at 1.2 Å, Hf at 1.6 Å", "on_the_relaxed_bare_face": "each element's outermost atom lies at a depth of 0.0 Å for Hf and 0.1 Å for Si", "bare_work_function_eV": 3.8}, "film": {"formula": "TaB2", "space_group": "P6/mmm", "lattice_lengths_A": [3.082, 3.082, 3.31], "face": "(10-11)", "cells_in_the_ending": 1, "outer_planes_before_relaxing": "B, Ta at 0.3 Å, B at 0.7 Å, B at 2.1 Å", "on_the_relaxed_bare_face": "each element's outermost atom lies at a depth of 0.0 Å for B and 0.4 Å for Ta", "note": "The lattice lengths are the unstrained crystal's, and the bare levels the strained film's.", "bare_work_function_eV": 4.53}, "fit": "6 cells of TaB₂(10-11) on 2 of HfSi(110), with [2-1-1-3] along [1-11], in 81.6 Å² and 164 atoms; the film is strained by +4.7% and −0.9% in the plane and −0.4% along its normal", "values": {"work_of_separation_J_per_m2": 2.71, "shortest_distance_across_A": 2.17, "contact_potential_eV": 0.73}, "standard_errors": {"contact_potential_eV": 0.15, "shortest_distance_across_A": 0.1}, "definitions": {"work_of_separation_J_per_m2": "The energy to part the interface into two relaxed slabs, with the film still strained.", "shortest_distance_across_A": "The shortest distance between an atom of the substrate and one of the film.", "contact_potential_eV": "The film's work function less the substrate's, on the bare faces that join.", "standard_errors": "Rough allowances for tied endings, a field in a slab, charge in r²SCAN's bands or a semimetal's gap on the k-mesh. They aren't statistical, and leave out the method's own error."}, "search": ["the learned potential PET-MAD, with D3's dispersion, relaxed 64 placings of 2 pairs of endings, and has a work of separation of 3.24 J/m² for this one", "HfSi ends, before relaxing and in one cell of its face, in Hf, Si₂ at 0.6 Å, Hf at 1.2 Å, Hf at 1.6 Å", "TaB₂ ends, before relaxing and in one cell of its face, in B, Ta at 0.3 Å, B at 0.7 Å, B at 2.1 Å"], "other_endings": ["in the same DFT with HfSi ending in Si, Hf at 0.4 Å, Hf at 0.9 Å, Si₂ at 1.5 Å (the cut goes through a plane of Si₂, and leaves it partly filled, with Si), which ranks 0.04 J/m² behind: contact potential +0.43 eV and work of separation 2.71 J/m², with a bare work function of 4.10 eV for HfSi and B–Si nearest across (its joined cell's furthest atom, of Si, moved 1.79 Å; less sure, for a rearranged joined cell)", "another pair of endings ties with the first, in this ranking or in the potential's alone, so its values could have come first"], "bonding": "shortest distance across 2.17 Å (B–Si, the film's atom first); contacts within 1.17 times their covalent radii and 0.7 Å of both atoms' shortest: B–Si 2.5 per nm² at 2.17–2.19 Å, B–Hf 11.0 per nm² at 2.18–2.97 Å, Ta–Si 6.1 per nm² at 2.53–2.82 Å, Ta–Hf 3.7 per nm² at 3.15–3.53 Å", "structure": {"cell_A": [[5.218, 7.817, 0.0], [-5.218, 7.817, 0.0], [0.0, 0.0, 38.4]], "symbols": "Hf Si Si Hf Hf Si Si Hf Hf Si Si Hf Hf Si Si Hf Hf Si Si Hf Hf Si Si Hf Hf Si Si Hf Hf Si Si Hf Hf Si Si Hf Hf Si Si Hf Hf Si Si Hf Hf Si Si Hf Hf Si Si Hf Hf Si Si Hf B Ta B B Ta B B Ta B B Ta B B Ta B B Ta B B Ta B B Ta B B Ta B B Ta B B Ta B B Ta B B Ta B B Ta B B Ta B B Ta B B Ta B B Ta B B Ta B B Ta B B Ta B B Ta B B Ta B B Ta B B Ta B B Ta B B Ta B B Ta B B Ta B B Ta B B Ta B B Ta B B Ta B B Ta B B Ta B B Ta B", "substrate_atoms": 56, "positions_from_the_learned_potential_A": [[0.56, 3.13, 7.69], [-2.06, 10.1, 7.79], [0.71, 5.71, 8.04], [3.23, 4.87, 8.69], [1.94, 7.91, 9.11], [4.52, 7.13, 9.36], [-3.3, 10.47, 9.84], [-0.64, 9.67, 10.24], [0.63, 4.86, 10.71], [-1.9, 11.86, 11.2], [0.68, 7.43, 11.42], [3.24, 6.63, 11.85], [-3.26, 9.62, 12.37], [-0.73, 8.82, 12.79], [1.9, 4.42, 13.05], [-0.64, 11.42, 13.46], [0.65, 6.58, 14.01], [3.32, 5.79, 14.49], [0.73, 1.3, 14.73], [-1.96, 8.32, 15.21], [2.01, 3.55, 15.56], [-0.66, 10.64, 15.97], [1.92, 6.12, 16.45], [-0.73, 13.24, 17.12], [-4.61, 8.32, 17.45], [3.15, 7.78, 17.88], [0.75, 3.33, 17.83], [-1.9, 9.93, 18.1], [0.56, 10.94, 7.69], [3.16, 10.1, 7.79], [0.71, 13.53, 8.04], [-1.99, 4.87, 8.69], [-3.27, 7.91, 9.11], [-0.7, 7.13, 9.36], [1.92, 10.47, 9.84], [-0.64, 1.86, 10.24], [0.63, 12.67, 10.71], [-1.9, 4.05, 11.2], [-4.53, 7.43, 11.42], [-1.97, 6.63, 11.85], [1.96, 9.62, 12.37], [4.49, 8.82, 12.79], [1.88, 12.23, 13.04], [-0.62, 3.61, 13.46], [0.62, 14.4, 14.01], [-1.93, 5.79, 14.41], [0.71, 9.16, 14.69], [3.24, 8.36, 15.21], [1.94, 11.39, 15.55], [-0.65, 2.76, 15.92], [-3.39, 6.08, 16.39], [-0.65, 5.32, 16.69], [0.58, 8.32, 17.23], [-1.94, 7.25, 17.94], [0.68, 11.03, 18.01], [3.25, 10.5, 18.09], [1.37, 5.54, 30.71], [-1.54, 13.18, 30.32], [1.71, 3.86, 30.39], [0.8, 3.18, 28.7], [1.42, 5.6, 28.33], [-0.55, 4.12, 28.01], [2.87, 4.71, 26.63], [0.9, 3.24, 26.29], [1.55, 5.67, 25.94], [0.63, 4.98, 24.57], [3.01, 4.81, 24.23], [1.04, 3.34, 23.9], [2.74, 6.56, 22.5], [0.76, 5.08, 22.16], [3.14, 4.91, 21.84], [2.22, 4.28, 20.36], [2.85, 6.57, 20.14], [0.88, 5.18, 19.72], [-2.11, 10.75, 30.71], [0.2, 10.57, 30.32], [-1.77, 9.07, 30.39], [-2.68, 8.39, 28.7], [-2.06, 10.81, 28.33], [-4.03, 9.33, 28.01], [-0.61, 9.92, 26.63], [-2.58, 8.45, 26.29], [-1.93, 10.88, 25.94], [-2.85, 10.2, 24.57], [-0.45, 10.02, 24.23], [-2.42, 8.53, 23.88], [-0.74, 11.77, 22.51], [-2.71, 10.27, 22.26], [-0.31, 10.13, 21.83], [-1.28, 9.46, 20.48], [-0.61, 11.89, 20.15], [-2.62, 10.44, 20.09], [3.98, 9.45, 30.71], [-4.15, 9.27, 30.32], [4.32, 7.77, 30.39], [3.41, 7.09, 28.7], [4.03, 9.51, 28.33], [2.06, 8.03, 28.01], [0.26, 0.8, 26.63], [3.51, 7.15, 26.29], [-1.06, 1.76, 25.94], [3.24, 8.89, 24.57], [0.42, 0.9, 24.23], [3.66, 7.24, 23.87], [0.13, 2.63, 22.54], [3.4, 8.96, 22.16], [0.53, 0.94, 21.84], [4.88, 8.06, 20.36], [0.28, 2.67, 20.21], [3.53, 9.0, 19.81], [-0.37, 8.15, 30.71], [1.94, 7.96, 30.32], [-0.03, 6.46, 30.39], [-0.94, 5.78, 28.7], [-0.32, 8.2, 28.33], [-2.29, 6.73, 28.01], [1.13, 7.32, 26.63], [-0.84, 5.84, 26.29], [-0.19, 8.27, 25.94], [-1.11, 7.59, 24.57], [1.28, 7.42, 24.22], [-0.69, 5.95, 23.87], [1.0, 9.15, 22.5], [-0.97, 7.68, 22.13], [1.39, 7.49, 21.77], [0.49, 6.84, 20.23], [1.13, 9.26, 20.13], [-0.81, 7.94, 19.62], [0.5, 14.66, 30.71], [-2.41, 6.66, 30.32], [0.84, 12.98, 30.39], [-0.07, 12.3, 28.7], [0.55, 14.72, 28.33], [-1.42, 13.24, 28.01], [-3.22, 6.01, 26.63], [0.03, 12.36, 26.29], [-4.54, 6.97, 25.94], [-0.24, 14.1, 24.57], [-3.07, 6.1, 24.22], [0.18, 12.46, 23.87], [-3.35, 7.83, 22.53], [-0.09, 14.19, 22.12], [-2.93, 6.18, 21.79], [1.38, 13.33, 20.31], [-3.21, 7.92, 20.18], [0.07, 14.28, 19.59], [2.24, 12.06, 30.71], [-0.67, 4.06, 30.32], [2.58, 10.37, 30.39], [1.67, 9.69, 28.7], [2.29, 12.11, 28.33], [0.32, 10.63, 28.01], [-1.48, 3.41, 26.63], [1.77, 9.75, 26.29], [-2.8, 4.37, 25.94], [1.5, 11.5, 24.57], [-1.33, 3.52, 24.22], [1.93, 9.85, 23.87], [-1.6, 5.25, 22.48], [1.66, 11.6, 22.14], [-1.19, 3.59, 21.82], [3.12, 10.7, 20.45], [-1.47, 5.33, 20.08], [1.82, 11.69, 19.72]], "relaxed_positions_A": [[0.56, 3.13, 7.69], [-2.06, 10.1, 7.79], [0.71, 5.71, 8.04], [3.23, 4.87, 8.69], [1.94, 7.91, 9.11], [4.52, 7.13, 9.36], [-3.3, 10.47, 9.84], [-0.64, 9.67, 10.24], [0.63, 4.86, 10.71], [-1.9, 11.86, 11.2], [0.68, 7.43, 11.42], [3.24, 6.63, 11.85], [-3.26, 9.62, 12.37], [-0.73, 8.82, 12.79], [1.89, 4.43, 13.06], [-0.66, 11.43, 13.49], [0.65, 6.6, 14.01], [3.32, 5.81, 14.5], [0.73, 1.33, 14.74], [-1.95, 8.36, 15.22], [1.98, 3.59, 15.59], [-0.69, 10.68, 16.0], [1.9, 6.16, 16.46], [-0.75, 13.27, 17.11], [-4.61, 8.37, 17.44], [3.15, 7.8, 17.89], [0.72, 3.35, 17.86], [-1.89, 9.93, 18.14], [0.56, 10.94, 7.69], [3.16, 10.1, 7.79], [0.71, 13.53, 8.04], [-1.99, 4.87, 8.69], [-3.27, 7.91, 9.11], [-0.7, 7.13, 9.36], [1.92, 10.47, 9.84], [-0.64, 1.86, 10.24], [0.63, 12.67, 10.71], [-1.9, 4.05, 11.2], [-4.53, 7.43, 11.42], [-1.97, 6.63, 11.85], [1.96, 9.62, 12.37], [4.49, 8.82, 12.79], [1.86, 12.24, 13.05], [-0.64, 3.61, 13.48], [0.63, 14.42, 14.02], [-1.93, 5.81, 14.42], [0.71, 9.19, 14.71], [3.25, 8.39, 15.2], [1.93, 11.42, 15.57], [-0.67, 2.79, 15.95], [-3.39, 6.11, 16.42], [-0.68, 5.34, 16.7], [0.57, 8.36, 17.26], [-1.93, 7.26, 17.98], [0.68, 11.06, 18.05], [3.24, 10.52, 18.13], [1.41, 5.54, 30.79], [-1.49, 13.17, 30.39], [1.76, 3.85, 30.46], [0.84, 3.17, 28.77], [1.46, 5.59, 28.41], [-0.5, 4.11, 28.09], [2.91, 4.7, 26.71], [0.95, 3.23, 26.36], [1.59, 5.66, 26.02], [0.68, 4.98, 24.64], [3.05, 4.81, 24.32], [1.07, 3.34, 23.97], [2.77, 6.59, 22.57], [0.8, 5.13, 22.25], [3.17, 4.95, 21.9], [2.25, 4.32, 20.39], [2.87, 6.62, 20.23], [0.9, 5.22, 19.83], [-2.06, 10.75, 30.79], [0.25, 10.56, 30.39], [-1.72, 9.06, 30.46], [-2.63, 8.38, 28.77], [-2.01, 10.8, 28.41], [-3.98, 9.32, 28.09], [-0.56, 9.92, 26.71], [-2.53, 8.44, 26.36], [-1.88, 10.87, 26.02], [-2.8, 10.19, 24.64], [-0.41, 10.03, 24.3], [-2.38, 8.54, 23.95], [-0.71, 11.8, 22.58], [-2.68, 10.31, 22.31], [-0.28, 10.16, 21.89], [-1.26, 9.48, 20.54], [-0.58, 11.92, 20.23], [-2.59, 10.48, 20.13], [4.02, 9.44, 30.79], [-4.1, 9.26, 30.39], [4.36, 7.76, 30.46], [3.45, 7.08, 28.77], [4.07, 9.5, 28.41], [2.11, 8.02, 28.09], [0.3, 0.8, 26.71], [3.55, 7.14, 26.36], [-1.01, 1.75, 26.02], [3.29, 8.89, 24.64], [0.44, 0.9, 24.32], [3.69, 7.24, 23.95], [0.16, 2.66, 22.6], [3.42, 9.01, 22.24], [0.57, 0.98, 21.9], [4.89, 8.1, 20.43], [0.31, 2.72, 20.28], [3.55, 9.04, 19.87], [-0.33, 8.14, 30.79], [1.99, 7.96, 30.39], [0.02, 6.46, 30.46], [-0.9, 5.78, 28.77], [-0.27, 8.2, 28.41], [-2.24, 6.72, 28.09], [1.17, 7.31, 26.71], [-0.79, 5.83, 26.36], [-0.14, 8.27, 26.02], [-1.06, 7.58, 24.64], [1.31, 7.42, 24.31], [-0.66, 5.95, 23.95], [1.03, 9.18, 22.56], [-0.93, 7.73, 22.21], [1.42, 7.53, 21.85], [0.51, 6.88, 20.3], [1.12, 9.3, 20.21], [-0.79, 7.97, 19.68], [0.54, 14.66, 30.79], [-2.36, 6.65, 30.39], [0.89, 12.97, 30.46], [-0.03, 12.29, 28.77], [0.6, 14.71, 28.41], [-1.37, 13.23, 28.09], [-3.17, 6.01, 26.71], [0.08, 12.35, 26.36], [-4.49, 6.96, 26.02], [-0.19, 14.1, 24.64], [-3.04, 6.11, 24.3], [0.22, 12.46, 23.95], [-3.32, 7.85, 22.58], [-0.06, 14.23, 22.2], [-2.89, 6.21, 21.84], [1.4, 13.36, 20.37], [-3.2, 7.94, 20.25], [0.08, 14.31, 19.68], [2.28, 12.05, 30.79], [-0.62, 4.05, 30.39], [2.62, 10.37, 30.46], [1.71, 9.69, 28.77], [2.33, 12.1, 28.41], [0.37, 10.63, 28.09], [-1.43, 3.4, 26.71], [1.82, 9.74, 26.36], [-2.75, 4.36, 26.02], [1.55, 11.49, 24.64], [-1.3, 3.52, 24.3], [1.96, 9.85, 23.95], [-1.57, 5.28, 22.54], [1.68, 11.64, 22.23], [-1.16, 3.62, 21.89], [3.13, 10.72, 20.51], [-1.45, 5.34, 20.14], [1.83, 11.72, 19.8]], "largest_force_eV_per_A": 0.032}, "run_times": ["structure search with the learned potential PET-MAD and D3 (164 atoms): 404 s on 16 vCPUs (AMD EPYC).", "r²SCAN+rVV10 relaxation of a slab in our DFT code, 5 runs (56 to 164 atoms): 78 to 396 s each on 16 vCPUs (Intel Xeon).", "r²SCAN+rVV10 single point of a slab in our DFT code, 5 runs (56 to 164 atoms): 133 to 381 s each on 16 vCPUs (Intel Xeon)."]}